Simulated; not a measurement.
{"what": "Modifying a surface, as before an etch: added HBr, on bare α-MoO₃(010)", "coverage": "7 HBr molecules in the cell, which is 5.4 per nm², or 7/9 for each (1×1) cell of the unreconstructed face", "series": "The coverage changes, through 1, 2, 4, 7, 9 and 14 in the cell.", "method": "Plane-wave PAW DFT in our DFT code, with a smooth cutoff centred on 570 eV, a Γ-centred 2×2 mesh, a dipole correction, and Gaussian smearing of 0.02 eV, extrapolated to zero. Slabs and gases were relaxed in r²SCAN+rVV10. RPBE, rev-vdW-DF2 and HSE06 are single points on the r²SCAN+rVV10 structures and lattice, and of those only rev-vdW-DF2 has dispersion. The cell keeps the untreated lattice, so a modified layer can be strained. Energies have no zero-point, thermal or spin–orbit terms, and none is a barrier. Each slab's energy had a search for lower electronic states, spin-polarised ones included (a lighter one in HSE06). Each gas is the lowest of a few shapes, in each functional's own lowest spin, which needn't be the measured ground state.", "starting_surface": "Mo₁₈O₅₄, over 129.2 Å². The slab was cut from the bulk crystal, with one double layer of octahedra, of which the lower Mo and two in three of their O are held. The face's indices are those of the setting Pbnm. The slab is one sheet, which is too thin for a step that removes Mo.", "search": "Basin hopping with short anneals, on the learned potentials PET-MAD-XS and PET-MAD-S (1.6), which have no spin, tried 8,217 structures, with the added atoms on the surface, in its bonds and beneath it. From the lowest, 200 more were tried on another learned potential. In at least one round the lowest there didn't count, as part of its layer had come off or stood too high. The lowest structures at a neighbouring coverage (after a further search) and with other added elements were also tried here, first on a learned potential. The structure shown was missed by this coverage's own search, and made from the lowest with another element in the added one's place. The surface's own atoms could move, but none was added or lost. A structure didn't count if a molecule had come off (but for a hydride that hydrogen bonds hold), if two like added atoms had bonded, if one lay among the held atoms, or if it stood over 6 Å above the starting top. DFT calculated 25 of them and relaxed 20, with PET-MAD-S choosing the optimiser's steps. The lowest in this cell needn't be the real surface's form, nor one that it can reach.", "known_errors": "This surface's values haven't been checked against measurements. On elemental metals, r²SCAN+rVV10 overbound 14 measured adatoms by a mean 12% of their bonds (0.41 eV), and RPBE erred by 5%. Against nine measured enthalpies of reactions among main-group gases, the bare electronic energies were off by a mean 2% (0.16 eV) in r²SCAN+rVV10, 8% in RPBE, 5% in rev-vdW-DF2 and 2% in HSE06. Against four of tungsten's fluorides, which also lack spin–orbit coupling, r²SCAN+rVV10 overbound by a mean 7% (0.9 eV). Removal energies haven't been checked against measurements, and aren't etch rates. They can jump by several eV between coverages, with how well the hole heals. Of about 1,600 whose remaining atoms another calculation also reached, a fifth were over 10% lower with the rest in its lowest known form. RPBE's removal energies can be far below the others'. In one test each on Si, TiN and HfO₂, relaxing the slabs in RPBE at its own volume raised them by 1, 5 and 19% (up to 0.65 eV), which closed under a fifth of that difference. A second search, twice as hard and from another seed, ended over 0.05 eV a cell above or below the first in 3 of 78 plain overlayers, and in 33 of 76 rebuilt layers. Those 33 differed by a median 3% of the mean reaction energy (0.04 eV), and four by over 10%. On the same structures and one k-point, VASP differed from our DFT code by a mean 0.7% in both 173 reaction energies (0.01 eV) and 100 removal energies (0.03 eV). Lower structures can still have been missed. A rebuilt layer's shift of levels depends on the structure that its search ended in, which all the methods share. In 76 such layers a second search moved it by a mean 22% (0.24 eV) in r²SCAN+rVV10, and by up to 2 eV, with a change of sign. It moved 78 plain overlayers' shifts by a mean 4%, and seven of those by 0.05 to 0.5 eV.", "lowest_structure_in_r²SCAN+rVV10": "Back bonds broken in the cell: 7. Added atoms that lie beneath a neighbour, other than H on N, O or a halogen: 1. Atoms other than H, N, O, S and halogens that lie over 1.2 Å from the starting places that they best match: 3 Mo (up to 4.7 Å; 3 lifted by over 1.5 Å, and at most 4.2). Still whole: 0 of the 7 HBr. Formed, and still on the surface: 1 H₂O and 1 H₃O⁺.", "reaction_energies_eV (negative is downhill)": [{"reaction": "HBr(g) → HBr(surface, split or whole)", "mean_from_the_starting_surface": {"r²SCAN+rVV10": -0.43, "RPBE": -0.16, "rev-vdW-DF2": -0.41, "HSE06": -0.27}, "methods_on_its_sign": "they agree", "mean_from_4_to_7_in_the_cell": {"r²SCAN+rVV10": -0.44, "RPBE": -0.29, "rev-vdW-DF2": -0.47, "HSE06": -0.31}}], "taking_off_an_atom": {"about": "The energy to take one atom of the surface into the gas, alone or with ligands from within 5 Å. PET-MAD-S ranked up to 12 unlike atoms that have enough within that reach, mostly with only their own and the nearest others, and DFT relaxed what the easiest of those left behind. That had no further search, so each value is an upper bound on its reaction's energy in this cell. A lone atom was taken from a modified site. Bonds and moves are net changes, since a like atom can drop into the hole. Only these products were tried.", "from_this_surface": [{"leaves_as": "H₂O(g)", "its_unpaired_electrons_in_r²SCAN+rVV10": 0, "energy_eV": {"r²SCAN+rVV10": 1.53, "RPBE": 1.31, "rev-vdW-DF2": 1.57, "HSE06": 1.48}, "methods_on_the_sign": "they agree", "bonds_cut": {"O–H": 2}, "net_bonds_gained_by_the_rest": {"O–H": 1}, "its_ligands": "It had 2 of its 2 ligands, but by the net change it left 1 of those behind, and took 1 from other atoms.", "atoms_tried": 3, "largest_move_of_the_rest_Å": 1.88, "with_the_rest_in_its_lowest_known_form": {"about": "Another calculation reached a lower structure of the remaining atoms, by taking H₂O off the surface with added HBr (7 in the cell), in another structure of that surface. Getting there from this one may take several hops, which weren't calculated.", "energy_eV": {"r²SCAN+rVV10": 1.03, "RPBE": 0.43, "rev-vdW-DF2": 1.0, "HSE06": 0.65}}}]}, "the_modified_layer": {"about": "All in r²SCAN+rVV10, as means over each group. For the surface's own atoms, two numbers are the values before and after the modification. Bonds are judged by distance. A back bond joins two of the starting surface's atoms, other than H and terminal groups, and counts as broken once it's 25% longer or another atom has gone into it. ICOHP (more negative for a stronger covalent bond, and not a bond energy) and the bond order ICOBI come from our DFT code's own, still provisional projection, and compare only between bonds of the same elements. Bader's charges are left out where their basins are in doubt. Löwdin's depend on the projection, and show only trends.", "added_atoms": [{"atoms": "6 Br, bonded to 1 Mo", "height_over_those_Å": 1.4, "Bader_charge_e": -0.37, "Löwdin_charge_e": -0.19, "Br–Mo": {"length_Å": 2.422, "range_Å": [2.39, 2.49], "ICOHP_eV": -4.3, "ICOBI": 0.89}}, {"atoms": "1 Br, bonded to 1 Mo, with at least one of those over 0.6 Å above it", "height_over_those_Å": -1.5, "Bader_charge_e": -0.4, "Löwdin_charge_e": -0.25, "Br–Mo": {"length_Å": 2.478, "ICOHP_eV": -3.67, "ICOBI": 0.78}}, {"atoms": "7 H, bonded to 1 O", "height_over_those_Å": 0.22, "Bader_charge_e": 0.66, "Löwdin_charge_e": 0.41, "H–O": {"length_Å": 1.004, "range_Å": [0.97, 1.04], "ICOHP_eV": -8.76, "ICOBI": 0.67}}], "lowest_and_highest_added_atom_over_the_starting_top_Å": [-1.97, 2.81], "mean_distance_to_the_nearest_like_added_atom_Å": {"H": 1.74, "Br": 3.81}, "the_surface's_atoms": [{"atoms": "3 Mo, bonded to 1 Br of the added atoms", "rise_Å": -0.11, "Bader_charge_e": [2.8, 2.66], "change_of_Löwdin_charge_e": -0.15, "back_bonds_an_atom": {"before": 4.0, "kept": 3.7, "broken": 0.3, "new": {"O": 1.0}}, "kept_back_bonds": {"to": "O", "length_Å": [1.953, 1.923], "ICOHP_eV": [-5.62, -6.42], "ICOBI": [0.781, 0.94]}}, {"atoms": "2 lifted Mo, bonded to 1 Br of the added atoms", "rise_Å": 4.12, "Bader_charge_e": [2.8, 2.6], "change_of_Löwdin_charge_e": -0.13, "back_bonds_an_atom": {"before": 4.0, "kept": 2.5, "broken": 1.5}, "kept_back_bonds": {"to": "O", "length_Å": [1.959, 1.838], "ICOHP_eV": [-5.81, -7.42], "ICOBI": [0.826, 1.113]}}, {"atoms": "1 lifted Mo, bonded to 2 Br of the added atoms", "rise_Å": 3.17, "Bader_charge_e": [2.8, 2.48], "change_of_Löwdin_charge_e": -0.28, "back_bonds_an_atom": {"before": 4.0, "kept": 1.0, "broken": 3.0}, "kept_back_bonds": {"to": "O", "length_Å": [1.75, 1.782], "ICOHP_eV": [-9.18, -8.25], "ICOBI": [1.429, 1.266]}}, {"atoms": "2 O, bonded to 1 H of the added atoms", "rise_Å": -0.05, "Bader_charge_e": [-1.13, -1.21], "change_of_Löwdin_charge_e": 0.02, "back_bonds_an_atom": {"before": 2.0, "kept": 1.0, "broken": 1.0, "new": {"Mo": 1.0}}, "kept_back_bonds": {"to": "Mo", "length_Å": [1.939, 1.957], "ICOHP_eV": [-5.21, -5.0], "ICOBI": [0.685, 0.681]}}, {"atoms": "1 O, bonded to 2 H of the added atoms", "rise_Å": -1.37, "Bader_charge_e": [-0.7, -1.23], "change_of_Löwdin_charge_e": -0.3}, {"atoms": "1 O, bonded to 3 H of the added atoms", "rise_Å": -1.33, "Bader_charge_e": [-0.7, -1.22], "change_of_Löwdin_charge_e": -0.18}], "broken_back_bonds_in_the_cell": 7, "held_by_hydrogen_bonds_alone": {"H₂O": 1, "H₃O⁺": 1}}, "levels_eV": {"about": "The edges are the highest filled and lowest empty levels on the mesh, from the vacuum over the top face. The whole slab's are often states of its untreated back, so the upper half's take only levels with a third or more of their weight above about the starting slab's middle, and can jump by 1 eV or more as a level crosses that share. They are a thin slab's, which may be surface states, and aren't the bulk's ionisation energy or electron affinity.", "edges": {"r²SCAN+rVV10": {"before": {"whole_slab": [-8.9, -6.58], "upper_half": [-8.9, -6.58]}, "after": {"whole_slab": [-7.73, -6.32], "upper_half": [-7.73, -6.32]}}, "HSE06": {"before": {"whole_slab": [-9.62, -6.35], "upper_half": [-9.62, -6.35]}, "after": {"whole_slab": [-8.19, -6.14], "upper_half": [-8.19, -6.14]}}}, "rise_of_the_vacuum_level_over_the_held_atoms'_potential": {"r²SCAN+rVV10": -0.56, "RPBE": -0.54, "rev-vdW-DF2": -0.6, "HSE06": -0.55}}, "other_structures": {"others_that_r²SCAN+rVV10_relaxed_to_within_0.01_to_0.2_eV_a_cell": 3, "some_with_other_sites_or_bonds (which needn't be the next lowest)": [{"r²SCAN+rVV10_energy_above_this_one_eV_a_cell": 0.09, "added_atoms": "7 H bonded to 1 O; 5 Br bonded to 1 Mo; 2 Br bonded to 1 Mo, with at least one of those over 0.6 Å above it. Broken bonds of the surface's own: 8."}, {"r²SCAN+rVV10_energy_above_this_one_eV_a_cell": 0.21, "added_atoms": "4 H bonded to 1 O; 3 Br bonded to 1 H; 3 Br bonded to 1 Mo; 3 H bonded to 1 Br; 1 Br bonded to 1 Mo, with at least one of those over 0.6 Å above it. Broken bonds of the surface's own: 6."}]}, "structure": {"about": "Relaxed in r²SCAN+rVV10, in Cartesian Å, and without its 9 deepest atoms.", "cell": [[11.036, 0.0, 0.0], [0.0, 11.71, 0.0], [0.0, 0.0, 26.0]], "added": ["Br 5.29 1.46 11.04", "Br 5.34 5.85 10.91", "Br 5.94 9.70 10.40", "Br 8.38 0.05 8.85", "Br 8.23 3.86 8.84", "Br 8.34 7.67 8.81", "Br 1.63 9.75 8.24", "H 1.68 5.92 7.88", "H 1.32 1.66 7.83", "H 0.38 1.81 6.54", "H 1.86 6.79 6.50", "H 1.77 5.19 6.45", "H 2.27 3.12 6.42", "H 2.14 0.64 6.26"], "others": ["O 1.88 1.26 12.12", "O 2.16 5.70 11.92", "O 3.07 8.40 10.76", "Mo 2.82 1.37 10.74", "O 2.98 3.34 10.68", "Mo 3.06 5.13 10.62", "O 3.16 11.10 10.58", "Mo 3.60 9.60 9.73", "O 1.81 1.34 9.35", "O 2.34 5.73 9.17", "O 4.65 3.95 8.28", "O 4.35 8.32 8.21", "O 4.48 11.43 8.12", "O 1.36 5.99 6.90", "O 1.30 1.85 6.86", "Mo 4.66 4.18 6.61", "O 4.57 1.96 6.53", "O 4.61 5.92 6.49", "Mo 4.62 0.22 6.49", "O 8.20 9.82 6.49", "Mo 8.36 0.27 6.46", "Mo 8.37 4.17 6.46", "Mo 4.53 8.14 6.45", "Mo 8.32 8.09 6.45", "O 8.22 2.00 6.43", "O 8.25 5.88 6.41", "O 4.64 9.82 6.06", "O 2.77 3.90 6.06", "O 10.02 3.88 6.05", "O 6.43 3.86 6.05", "O 6.42 7.77 6.03", "O 10.02 0.05 6.02", "O 6.45 11.71 6.01", "O 9.96 7.86 5.99", "O 2.86 7.77 5.93", "O 2.81 11.69 5.89", "O 8.25 3.90 4.31", "O 8.25 0.00 4.30", "O 8.24 7.82 4.29", "O 4.62 3.89 4.23", "O 4.63 0.03 4.20", "O 4.63 7.80 4.17", "O 0.90 3.86 4.06", "O 0.90 7.75 4.04", "O 0.90 11.68 4.03", "O 2.75 1.87 3.88", "O 2.75 5.77 3.88", "O 2.75 9.67 3.88", "O 6.43 1.87 3.88", "O 6.43 5.77 3.88", "O 6.43 9.67 3.88", "O 10.11 1.87 3.88", "O 10.11 5.77 3.88", "O 10.11 9.67 3.88", "Mo 2.75 3.60 3.66", "Mo 2.75 7.51 3.66", "Mo 2.75 11.41 3.66", "Mo 6.43 3.60 3.66", "Mo 6.43 7.51 3.66", "Mo 6.43 11.41 3.66", "Mo 10.11 3.60 3.66", "Mo 10.11 7.51 3.66", "Mo 10.11 11.41 3.66"]}, "run_times": ["r²SCAN+rVV10 relaxation of the starting surface in our DFT code, with other functionals' single points (72 atoms): 564 s on 16 vCPUs (AMD EPYC).", "r²SCAN+rVV10 relaxations of a gas in our DFT code, with other functionals' single points, 2 runs (2 to 3 atoms): 320 to 800 s each on 8 vCPUs (AMD EPYC).", "relaxations with the treatment undone, on the learned potential PET-MAD-S (1.6): 23 s on 16 vCPUs (AMD EPYC 9755).", "HSE06 single points in our DFT code, from r²SCAN+rVV10's states (72 atoms): 723 s on 32 vCPUs (AMD EPYC 9755).", "basin hopping on the learned potentials PET-MAD-XS and PET-MAD-S (1.6), 3 runs (86 atoms): 1,812 to 2,840 s each on 16 vCPUs (AMD EPYC, Intel Xeon).", "random changes to structures, with no calculation: 6 s on 4 vCPUs (AMD EPYC).", "relaxations with a learned potential, and not DFT, 3 runs (86 atoms): 6 to 27 s each on one shared H100.", "r²SCAN+rVV10 relaxations of a coverage's candidates in our DFT code, with other functionals' single points, 3 runs (86 atoms): 875 to 3,056 s each on 16 vCPUs (AMD EPYC, AMD EPYC 9755, Intel Xeon 6975P-C).", "r²SCAN+rVV10 relaxations of the surfaces that products leave behind, in our DFT code, with other functionals' single points (83 atoms): 1,245 s on 16 vCPUs (Intel Xeon 6975P-C).", "HSE06 single points in our DFT code, from r²SCAN+rVV10's states (86 atoms): 62 s on one H100."]}